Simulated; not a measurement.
{"formula": "Y2Ag2In", "space_group": "P4/mbm", "property": "optical response and colour of a metal", "method": {"name": "r²SCAN", "program": "dft", "known_error": "In our tests on 21 metals, its reflectance near 633 nm missed the measured one by 4 percentage points in the median, but by 19 to 28 in copper, TiN and AuAl₂, and in an earlier test by 38 in VN."}, "notes": ["The spectrum is that of independent particles, without local fields or spin–orbit coupling. The free electrons' damping isn't calculated, but taken as 0.1 eV. The transitions between bands are smeared by 0.1 eV, and their lifetimes, which would smooth peaks and dips, are left out.", "A reflectance is a flat surface's at normal incidence, and the colour is that of its mirror reflection in daylight. They and ε are means over polarisations. The film is free-standing and has that mean ε, and the sunlight is AM1.5G. The sphere is far smaller than the wavelength, and a value for a range is a mean over photon energy. The dip is the lowest clear local minimum from 390 to 750 nm, and its place is only rough.", "r²SCAN puts the filled d bands of Ag too high, so any transitions from them begin too low, in a true metal by some tenths of an eV.", "The lowest plasmon is taken as the first energy at which ε₁ rises through zero with an ε₂ under 2, or under 5 if that zero is sharp. The strongest peak of energy loss can lie far higher."], "values": {"unscreened_plasma_energy_of_free_electrons_eV": 4.06, "least_unscreened_plasma_energy_over_polarisations_eV": 3.38, "polarisation_of_plasmon_and_onset": "along c", "lowest_plasmon_eV": 6.18, "interband_onset_eV": null, "reflectance_percent": {"450 nm": 49, "550 nm": 47, "633 nm": 54, "650 nm": 55}, "permittivity_at_633_nm": {"ε1": -3.8, "ε2": 15}, "dip_in_reflectance": {"wavelength_nm": 400, "reflectance_percent": 46}, "interband_ε2": {"0.5 eV": 46, "0.75 eV": 30, "1 eV": 31, "1.25 eV": 25, "1.5 eV": 16, "2 eV": 14, "3 eV": 11, "5 eV": 5.0}, "plasmonic_quality_−ε1/ε2_at_633_nm": 0.25, "colour_CIELAB": {"L*": 75, "a*": 4, "b*": 0, "C*": 4}, "sunlight_absorbed_by_an_opaque_piece_percent": 41, "daylight_through_a_10_nm_film_percent": 33, "width_of_hyperbolic_range_eV": 0.0, "absorption_of_a_small_sphere_in_water_um2_per_um3": {"400 to 700 nm": 20, "700 to 1350 nm": 6.1}, "mean_interband_ε2_from_800_to_2500_nm": 28}, "structure": {"cell": {"a": 7.813, "c": 3.904}, "sites": [["Y", "4g", 0.1722, 0.6722, 0], ["Ag", "4h", 0.3734, 0.8734, 0.5], ["In", "2b", 0, 0, 0.5]], "relaxed_in": "r²SCAN", "starting_structure": "a calculated one from the Alexandria database"}, "ground_state": {"method": "r²SCAN", "program": "dft", "energy_above_hull_meV_per_atom": 8, "magnetic_order": "none"}, "notes_on_the_results": {"notes": ["The free electrons' plasma energy is 4.06 eV (3.4 across c and 5.2 along c). The plasmon is given for light polarised along c, where the crystal conducts best. That polarisation's ε₁ first rises through zero at 2.10 eV, but with an ε₂ of 7.3 that is too damped to count as a plasmon. The lowest zero that is sharp, or has little loss, is the plasmon at 6.18 eV. By axis, the lowest plasmons are: none under 8 eV (a zero at 0.88 eV is too damped) across c and 6.18 eV (a zero at 2.10 eV is too damped) along c.", "For light polarised along c, the ε₂ of the transitions between bands is already over 1 at 0.3 eV, the lowest energy that is looked at, so no onset is given. A clear window, in which it stays under 1 just above the plasmon, is looked for only where the plasmon lies under 5 eV.", "At 633 nm, by axis, ε is −4.3 + 20i across c and −2.8 + 6.6i along c. Depending on the polarisation, it reflects 58% across c and 47% along c, a contrast of 11 points.", "The absorption of a small sphere of it in water has no strong, clear peak between 0.5 and 5 eV, but rises to 98 μm² per μm³ by 5 eV. The sphere's plasmon needs ε₁ near −3.5 and a small ε₂.", "From 2.11 eV to 3.00 eV, ε₁ is negative for one polarisation and positive for another, and that is the widest of several such stretches. But to count as hyperbolic it has to be larger in size than ε₂ in both, and no such range is 0.05 eV wide. Within that stretch it comes nearest at 2.20 eV, where ε is −2.4 + 15i across c and 1.5 + 8.6i along c."]}, "run_times": {"this_property": ["r²SCAN single point with independent-particle optics (10 atoms, 252 k-points, 63-point k-mesh for the optics, 163 bands, k·p interpolation between the k-points): 57 s on 4 vCPUs (AMD EPYC)."]}}